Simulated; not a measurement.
{"formula": "TaCoGa2", "space_group": "P4/mmm", "property": "electric field gradients and quadrupole couplings", "method": {"name": "r²SCAN", "program": "dft", "known_error": "In our tests on 74 crystals, none a known magnet or with a U, 83 quadrupole couplings lay typically 10% from the measured ones, but small ones can be far off, and in four salts with nearly degenerate d orbitals Fe's Mössbauer splittings were mostly 1.6 to 3 times too large."}, "notes": ["The gradients are for atoms at rest. Vzz is the tensor's principal value of largest size. A coupling is the size of eQVzz/h, for the isotope's tabulated quadrupole moment Q (Stone, IAEA, INDC(NDS)-0833, 2021).", "Spin–orbit coupling is left out, which can move the gradients at and beside Ta. In our tests it moved some heavy elements' by next to nothing, and Bi's in Bi₂Se₃ by over half.", "The gradients are those of the magnetic state, whose order, uneven filling of the orbitals or slight distortion can give a site a gradient or an asymmetry that the structure's symmetry forbids. Where it makes a site's atoms differ, the largest is given. An NQR line leaves out the hyperfine field of that order, which would split it.", "The remaining notes are on the crystal's structure and ground state.", "r²SCAN puts the magnetic metals Cr, Fe and Co too low in energy beside many of their compounds, so one that has been made can seem unstable, most of all where that element is among its competing phases.", "r²SCAN can give a metal moments that are too large, or that the real one lacks, and can choose the wrong order."], "caution": "Some of these results are doubtful; see the notes after them.", "structure": {"cell": {"a": 2.882, "c": 6.699}, "sites": [["Ta", "1a", 0, 0, 0], ["Co", "1b", 0, 0, 0.5], ["Ga", "2h", 0.5, 0.5, 0.2927]], "relaxed_in": "r²SCAN", "starting_structure": "a calculated one from the Alexandria database"}, "values": {"sites": {"Ta": {"Vzz_1e21_V_per_m2": 14.1, "asymmetry": 0.0, "isotope": "181Ta", "quadrupole_coupling_size_MHz": 1081, "highest_NQR_line_MHz": 232}, "Co": {"Vzz_1e21_V_per_m2": 1.3, "asymmetry": 0.0, "isotope": "59Co", "quadrupole_coupling_size_MHz": 13.2, "highest_NQR_line_MHz": 2.83}, "Ga": {"Vzz_1e21_V_per_m2": -3.4, "asymmetry": 0.0, "Vzz_axis": "along c", "isotope": "69Ga", "quadrupole_coupling_size_MHz": 14.1, "highest_NQR_line_MHz": 7.03}}}, "ground_state": {"method": "r²SCAN", "program": "dft", "energy_above_hull_meV_per_atom": 109, "magnetic_order": "antiferromagnetic"}, "notes_on_the_results": {"notes": ["By Löwdin's projections, Ga's p orbital along the axis of Vzz holds 0.86 electrons, and the two across it 0.78 each on average. These counts move charge from anions to cations, so they compare only between sites with like neighbours, and to about 0.03 electron. In our tests an imbalance of under 0.2 electron followed the gradient poorly.", "At Ta and Co, a coarser mesh of k-points may change the gradient by up to a quarter, or by 0.04 × 10²¹ V/m² where it is small."]}, "run_times": {"this_property": ["r²SCAN single point with electric field gradients, 2 runs (8 atoms, spin-polarised): 32 s (1,734 k-points) and 52 s (3,528 k-points) on 16 vCPUs (Intel Xeon).", "r²SCAN single point (8 atoms, 1,944 k-points, spin-polarised): 62 s on 16 vCPUs (Intel Xeon).", "Together these used 39 vCPU-minutes."]}}